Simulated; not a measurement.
{"formula": "Sr2CuRhO6", "space_group": "I4/m", "property": "phonon spectrum", "method": {"name": "harmonic phonons by finite displacements in r²SCAN", "program": "The DFT code for the forces and phonopy 4.13 for the interpolation, with our own scripts for the force constants and sums", "known_error": "In our tests on crystals that r²SCAN makes magnetic metals, the highest optical frequency at Γ, without any longitudinal shift, was typically 4% from the measured one and at worst 19% (12 crystals), but it gave a stable ferromagnet (hcp Co) a large imaginary mode in two programs."}, "notes": ["The force constants are from frozen waves at 4 distinct wavevectors, on a superlattice that is at least 10 Å across.", "The electrons are smeared by 0.15 eV, which weakens any anomaly that comes from the Fermi surface.", "The sums over the modes are given whether or not the crystal survives to each temperature, and leave out anharmonicity, thermal expansion, the electrons' part and the spins' part.", "The k-points can move a metal's low modes far: in our tests a denser mesh raised one by half in one metal, and made a large imaginary one real in another.", "The spectrum is that of this magnetic state, and weak moments that the real metal lacks could hide an instability.", "An instability that the Fermi surface causes between the calculated wavevectors could be missed, as could a weak one to a uniform strain.", "The Debye temperature is that of a Debye spectrum with the same mean frequency, and can lie far from the usual one, which rests on the sound waves.", "Wavevectors q are in the reciprocal axes of the conventional cell.", "The remaining notes are on the crystal's structure and ground state.", "Without a U, r²SCAN can turn an insulating oxide or halide with moments into a metal.", "r²SCAN can give a metal moments that are too large, or that the real one lacks, and can choose the wrong order."], "caution": "Some of these results are doubtful; see the notes after them.", "values": {"has_imaginary_modes": false, "highest_frequency_cm-1": 646, "optical_frequencies_at_gamma_cm-1": [86, 86, 147, 147, 152, 152, 152, 167, 197, 232, 234, 234, 277, 277, 309, 336, 353, 353, 380, 380, 406, 434, 469, 536, 574, 574, 646], "frequencies_at_zone_boundary_cm-1": {"q = (1/2, 1/2, 0)": [55, 86, 109, 109, 116, 141, 143, 151, 155, 169, 207, 222, 232, 241, 264, 283, 302, 311, 326, 327, 364, 393, 418, 419, 427, 534, 555, 566, 572, 592], "q = (1/2, 0, 1/2)": [71, 83, 92, 101, 114, 119, 155, 161, 164, 174, 186, 200, 202, 215, 244, 270, 277, 318, 339, 351, 356, 359, 391, 405, 413, 479, 491, 553, 599, 602], "q = (0, 0, 1)": [96, 96, 99, 99, 102, 129, 143, 143, 158, 199, 219, 219, 229, 234, 234, 302, 302, 326, 330, 330, 367, 367, 399, 428, 478, 508, 554, 572, 572, 616]}, "dispersion_cm-1": {"(ζ, 0, 0)": {"ζ = 0": [0, 0, 0, 86, 86, 147, 147, 152, 152, 152, 167, 197, 232, 234, 234, 277, 277, 309, 336, 353, 353, 380, 380, 406, 434, 469, 536, 574, 574, 646], "ζ = 1/2*": [67, 83, 99, 110, 114, 116, 132, 164, 166, 170, 177, 193, 206, 219, 258, 279, 286, 305, 326, 334, 364, 368, 382, 411, 418, 491, 499, 553, 579, 610], "ζ = 1": [96, 96, 99, 99, 102, 129, 143, 143, 158, 199, 219, 219, 229, 234, 234, 302, 302, 326, 330, 330, 367, 367, 399, 428, 478, 508, 554, 572, 572, 616]}, "(ζ, ζ, 0)": {"ζ = 0": [0, 0, 0, 86, 86, 147, 147, 152, 152, 152, 167, 197, 232, 234, 234, 277, 277, 309, 336, 353, 353, 380, 380, 406, 434, 469, 536, 574, 574, 646], "ζ = 1/4*": [41, 64, 84, 117, 123, 130, 131, 143, 154, 172, 172, 195, 210, 232, 262, 276, 289, 305, 328, 330, 378, 383, 389, 400, 414, 491, 515, 558, 577, 626], "ζ = 1/2": [55, 86, 109, 109, 116, 141, 143, 151, 155, 169, 207, 222, 232, 241, 264, 283, 302, 311, 326, 327, 364, 393, 418, 419, 427, 534, 555, 566, 572, 592]}, "(0, 0, ζ)": {"ζ = 0": [0, 0, 0, 86, 86, 147, 147, 152, 152, 152, 167, 197, 232, 234, 234, 277, 277, 309, 336, 353, 353, 380, 380, 406, 434, 469, 536, 574, 574, 646], "ζ = 1/2*": [62, 62, 109, 119, 119, 127, 143, 143, 170, 170, 170, 203, 233, 236, 236, 286, 286, 318, 349, 349, 372, 372, 373, 419, 446, 473, 545, 573, 573, 642], "ζ = 1": [96, 96, 99, 99, 102, 129, 143, 143, 158, 199, 219, 219, 229, 234, 234, 302, 302, 326, 330, 330, 367, 367, 399, 428, 478, 508, 554, 572, 572, 616]}}, "density_of_states": {"bin_width_cm-1": 40, "percent_of_modes": [0, 3, 14, 9, 12, 8, 6, 6, 9, 8, 7, 1, 4, 3, 6, 3, 0]}, "mean_frequency_cm-1": 287, "mean_frequency_by_element_cm-1": {"Sr": 129, "Cu": 199, "Rh": 251, "O": 360}, "debye_temperature_of_the_mean_frequency_K": 551, "widest_gap_cm-1": 0, "zero_point_energy_meV_per_atom": 53.4, "vibrational_free_energy_meV_per_atom": {"50 K": 53, "100 K": 51, "200 K": 40, "298 K": 20, "600 K": -81, "1000 K": -271}, "vibrational_entropy_J_per_K_mol_atoms": {"50 K": 1.7, "100 K": 6.3, "200 K": 15.8, "298 K": 23.4, "600 K": 39.2, "1000 K": 51.5}, "isochoric_heat_capacity_J_per_K_mol_atoms": {"50 K": 3.8, "100 K": 9.9, "200 K": 17.4, "298 K": 20.8, "600 K": 23.7, "1000 K": 24.5}, "isochoric_specific_heat_at_298_K_J_per_g_K": 0.475, "mean_on_site_force_constant_N_per_m": {"Sr": 100, "Cu": 168, "Rh": 495, "O": 142}, "rms_displacement_along_one_axis_at_298_K_Å": null, "rms_displacement_along_one_axis_at_0_K_Å": {"Sr": 0.042, "Cu": 0.039, "Rh": 0.031, "O": 0.062}, "rms_displacement_by_axis_at_298_K_Å": null}, "structure": {"cell": {"a": 5.436, "c": 8.094}, "sites": [["Sr", "4d", 0, 0.5, 0.25], ["Cu", "2a", 0, 0, 0], ["Rh", "2b", 0, 0, 0.5], ["O", "4e", 0, 0, 0.2597], ["O", "8h", 0.2037, 0.2999, 0]], "relaxed_in": "r²SCAN", "starting_structure": "a calculated one from the Open Quantum Materials Database"}, "ground_state": {"method": "r²SCAN", "program": "dft", "energy_above_hull_meV_per_atom": 25, "magnetic_order": "ferromagnetic"}, "notes_on_the_results": {"notes": ["The zone's boundary is listed only where a wave doubles the cell. The softest mode there has 59% of its kinetic energy on O and 41% on Sr. O moves furthest.", "The spectrum has no gap wider than 6 cm⁻¹.", "In the interpolation, a few waves near zero frequency give 22% of the atoms' mass-weighted mean square displacement when warm. So the displacements at 298 K are unsettled and may be far off, and those at 0 K and the sums at 50 to 200 K are less sure than the rest.", "It's calculated as a metal, without LO–TO splitting, so if the real crystal has a gap, the top of each band of modes may be too low.", "The forces are those of its calculated ferromagnetic order at 0 K.", "The dispersion's lines are in the reciprocal axes of the conventional cell, and run from Γ up to the wave that doubles the primitive cell. A point with * is interpolated, which is least sure for the lowest branches, and can make a real mode imaginary. Here the interpolation may well make the lowest modes too soft.", "The remaining notes are on the crystal's structure and ground state.", "The crystal's relaxation began in space group P-1 with 10 atoms in the primitive cell, and ended within 0.03 Å of the higher symmetry of space group I4/m.", "The Cu and Rh ions lie on a symmetry axis and, by a rough count from the net moment, may have their d level partly filled. Uniform strains that split it led to no clearly lower state, but no run started from a Jahn–Teller distortion that alternates from ion to ion. So r²SCAN could have missed a gap that needs such a distortion, or an order of the orbitals or charges.", "The ground state leaves out spin–orbit coupling, which is strong on Rh, and can change or remove the moments, and with them the order and any gap."]}, "run_times": {"this_property": ["r²SCAN single point, 46 runs (spin-polarised): from 7 s (10 atoms, 8×8×8 k-mesh) to 3.5 min (20 atoms, 256 k-points) on 16 vCPUs, summing to 58 min.", "phonopy, phonon spectrum and thermal properties from given force constants (10 atoms): 2 s on 4 vCPUs (AMD EPYC).", "phonopy, phonon density of states from given force constants (10 atoms): 2 s on 4 vCPUs (AMD EPYC).", "phonopy, phonon dispersion from given force constants (10 atoms): 2 s on 4 vCPUs (AMD EPYC).", "Together these used 15 vCPU-hours."]}}